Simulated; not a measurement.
{"film": "amorphous Ga–Zn oxide (Ga:Zn = 1:1)", "defect": "one N in place of an O", "series": "N atoms in place of O in amorphous Ga–Zn oxide (Ga:Zn = 1:1), from site to site", "method": "Plane-wave PAW DFT in our DFT code, at the one k-point (¼, ¼, ¼) and at the film's own fixed lattice. r²SCAN found the structures, with the middle of a smooth cutoff at 330 eV in the searches and then at 540 eV. HSE06, DD-PBE0 and HISS are single points at those structures, at 510 eV. DD-PBE0 has 1/ε∞ = 0.306 of exact exchange, by the film's calculated ε∞, and HISS is a double range-separated hybrid. An even number of electrons was relaxed without spin, and then tested for a lower magnetic state in r²SCAN, but not in the hybrids. \"HSE06, relaxed\" is no single point, but has each structure converged again in HSE06. At each charge DFT relaxed starting structures about the site. Where a first round of those gave a form of the wanted sort, with an even number of electrons, a learned potential proposed more. The lowest form of that sort was taken, which needn't be the lowest in the cell. Where hops were searched, it then settled, step by step, into any lower minimum that it reaches with its charge kept, either over less than 0.2 eV or, if that minimum is no hop away, by a way no higher than its lowest hop. The film wasn't annealed about it. At −1 it's the ion N³⁻ at the chosen O's site, or within 2.5 Å of it. At 0 that N has one hole, and at +1 it's bonded to a neighbouring O, wherever the two then lie. A lone N with two holes, or one that is bonded to several O, wasn't searched. A single hole counts as trapped if two atoms have at least 0.45 of its spin in r²SCAN, by Hirshfeld's moments. r²SCAN tends to spread a hole, and to distort the film too little about it. It may find none where a hybrid would, and the hybrids' single points may bind one too weakly. That, or a missed form, would make the correlation energy U too low. A formation energy has the Fermi level at the same method's conduction edge, counts N from ½N₂ and O from ½O₂ at rest, and has Kumagai and Oba's correction for a charge's images. A level (q/q′) is the Fermi level at which those charges' lowest forms tie. Unless they say otherwise, levels are counted from the same method's conduction edge in the perfect cell, with its atoms at rest, so a positive one is in the band. The valence edge is that cell's highest filled level, and a level under it means that the holes would rather be in the band. Two charges' forms may lie at different places, and what is calculated from both then includes the energy of that move. The edges are from a 2×2×2 mesh through Γ. Electrons that spread over more than a quarter of the atoms are the band's, and give no value. Atoms' charges and spins, lengths and harmonic wavenumbers are r²SCAN's, the last with all but the defect's own atoms held. A free energy adds the ideal gases, those atoms' modes and an O₂'s spin states, less the chosen O's three modes for each O of the film that those atoms include or replace, and no other change in the film's vibrations or edges. To see whether the glass itself had relaxed, each of r²SCAN's forms was undone and relaxed, which can miss a gain. A form one hop away wasn't, and may include one. It's the end of a hop that was recorded, and others may end lower. In, Ga and Zn count as bonded to O, F or N within 2.65, 2.35 and 2.5 Å, and to Cl within 0.35 more. Two anions are bonded within 2.1 Å, or 2.3 with Cl. A metal's count of O leaves out an added O₂. Its bond to O is broken or made if it passes that length by 0.15 Å on both sides. Coordinates are in Å from the middle of the defect's anions, or from the O that has most of a lone hole, as are a form's distances to the chosen site and to other forms. The film's change leaves out any atom that is added or taken out, with its bonds.", "film's_making": "The film is modelled by 8 cubic, periodic and stoichiometric cells of 162 atoms, with no surface and no hydrogen of their own. A learned potential cooled each from a melt, at 10 K/ps from 1,900 to 700 K, at no pressure. r²SCAN relaxed the cells to zero pressure, though a cube keeps a shear stress of about 1 GPa, and aged them: it put a vacancy (neutral, and +2) or a proton at each O, or a hydride beside each metal atom, relaxed, undid that and relaxed again, and kept any form that was over 0.04 eV lower with no O–O or metal–metal bond. A wider search can still find lower ones. A sputtered or ALD film isn't made so, and its structure may differ.", "known_errors": "At 30 sites of ten such defects in three compositions, r²SCAN's search was repeated with up to twice the starts and other random shakes. Of their 55 forms, 51 kept their energy within 0.05 eV. The other four differed by 0.3 to 0.5 eV (20 to 35% of r²SCAN's mean gap), two each way, so a search can miss a lower form. In cells four times as large, relaxed again in r²SCAN at the lower cutoff and with no new search, 55 formation energies moved by 0.13 eV, and 39 levels by 0.12 (root mean squares; both about 9% of that gap). Those of charged added O, of two holes and of two trapped electrons moved by up to 0.5. At the same structures, 16 r²SCAN levels differed in VASP by 0.04 eV, and 47 formation energies by 0.08 (root mean squares; 3 and 6% of that gap). From each method's conduction edge, 27 two-electron levels of added O, and of N, F or Cl in an O's place, lay on average 0.60 eV higher in r²SCAN than in the RPA with G₀W₀'s edge, and 0.42 higher in HSE06 (20 and 14% of G₀W₀'s gap). DD-PBE0's and HISS's differed from the RPA's by 2 and 4% of it (root mean squares).", "lab_check": "No energy or level of this defect in an amorphous film was compared with a measurement, so those and their trends with composition are unchecked. In crystals, the enthalpies of making Zn₃N₂, GaN and InN from their metals' oxides and N₂, with O₂ given off, were compared with measured ones, at 298 K and with r²SCAN's harmonic modes. HSE06's were 8% too low (0.39 eV for each N; a root mean square), which misses our bar of 0.2 eV, DD-PBE0's 8%, r²SCAN's 6% and HISS's 3%. HSE06's changes between metals were off by 22% of the measured changes, within our bar of 50%. In crystalline ZnO, the (0/−1) level's depth under the conduction edge was compared with a measured optical threshold. HSE06's was 45% too shallow (0.95 eV), which misses our bar of 0.3 eV, r²SCAN's 72%, DD-PBE0's 30% and HISS's 27%, though a threshold can overstate a level's depth. There HSE06 puts most of the neutral form's hole on N, as is observed. The level's change between oxides is unchecked. HSE06's gap of amorphous InGaZnO₄ is 21% under measured ones, and DD-PBE0's and HISS's are 8 to 9% over.", "cell": {"atoms": "Ga36 Zn36 O90", "side_Å": 12.66, "film's_density_g/cm³": 5.17}, "site": "cell 6, site 89 (Ga2Zn), an O that was chosen at random, apart from its cell's others", "that_O_in_the_perfect_film": {"its_metals_(and_how_many_O_each_has)": "Ga at 1.83 Å (4 O), Ga at 1.88 Å (4 O), Zn at 1.99 Å (4 O)", "Bader_charge_e": -1.32, "electron's_potential_energy_over_the_mean_at_O_eV": -0.41, "atoms_within_3.5_Å_of_it_xyz": "O 0.00 0.00 0.00; Ga 0.05 0.97 1.56; Ga 0.47 -1.82 0.02; Zn -0.07 0.88 -1.78; Zn -2.50 -1.53 0.11; O 2.92 -0.43 0.05; O -1.05 -2.77 0.11; O 1.73 1.83 1.70; O 1.44 -2.26 -1.48; O 1.87 0.68 -2.34; O 0.02 -0.10 3.12; O -1.18 2.25 1.82; O 1.38 -2.27 1.65; O -2.45 -0.57 1.89; Ga 2.64 -0.89 -1.72; O -1.63 2.09 -1.99; O -2.78 -0.67 -1.72; O -0.42 -0.18 -3.34; Ga 3.12 1.35 0.55"}, "cell's_gap_eV": {"r²SCAN": 1.76, "HSE06": 2.97, "DD-PBE0": 4.23, "HISS": 3.91, "HSE06, relaxed": 2.98}, "calculated_static_permittivity_in_the_correction": 10.8, "charges": [{"charge": "+1", "starting_structures": "33, of which 1 shared their charge with a band, or had no bond to hold it", "it_is": "N bonded to an O", "bonds": ["O–N at 1.511 Å"], "its_anions": [{"atom": "O", "its_metals_(and_how_many_O_each_has)": "Zn at 1.94 Å (4 O), Ga at 2.31 Å (4 O)", "Bader_charge_e": -0.88}, {"atom": "N", "its_metals_(and_how_many_O_each_has)": "Ga at 1.87 Å (4 O), Zn at 1.97 Å (3 O), Ga at 1.97 Å (4 O)", "Bader_charge_e": -0.96}], "from_the_chosen_site_Å": 1.03, "film's_change": {"furthest_move": "O by 1.84 Å", "move_over_0.5_Å": "7 O and 2 Zn", "bonds_broken": "1 Ga–O and 6 Zn–O", "bonds_made": "1 Ga–O and 4 Zn–O"}, "atoms_within_3.5_Å_xyz": "O -0.74 -0.02 0.15; N 0.74 0.02 -0.15; Ga 0.90 1.00 1.43; Zn -1.30 -1.78 -0.43; Zn 0.86 0.82 -1.95; Ga 1.67 -1.72 -0.18; O 0.19 -2.85 -0.09; O -0.39 2.25 1.79; O -0.78 2.04 -1.98; O 0.69 -0.17 2.97; O -2.02 -0.92 -2.14; Ga -2.28 0.93 -1.97; Zn -1.77 2.65 0.45; O 3.35 -0.44 -0.36; Zn -3.29 -0.27 0.91; O -3.12 1.36 -0.37", "its_own_atoms'_wavenumbers_cm⁻¹": [804, 698, 592, 446, 300, 206], "highest_filled_Kohn–Sham_level,_where_it's_over_the_valence_edge_and_lies_at_the_defect,_from_the_conduction_edge_eV": {"r²SCAN": -1.46, "HSE06": -2.6, "DD-PBE0": -3.86, "HISS": -3.55, "HSE06, relaxed": -2.49}, "formation_energy_eV": {"r²SCAN": 5.48, "HSE06": 5.73, "DD-PBE0": 6.36, "HISS": 6.48, "HSE06, relaxed": 5.73}, "of_which_the_images'_correction_in_r²SCAN_eV": 0.09, "to_add_for_a_free_energy_eV": {"against": "1 bar of N₂ and 0.2 bar of O₂"}}, {"charge": "0", "starting_structures": "8, of which 2 shared their charge with a band, or had no bond to hold it", "its_anions": [{"atom": "N", "its_metals_(and_how_many_O_each_has)": "Ga at 1.88 Å (3 O), Ga at 1.92 Å (3 O), Zn at 1.96 Å (3 O)", "Bader_charge_e": -1.18, "spin": 0.75}], "atoms_with_at_least_0.1_of_the_hole's_spin": [{"atom": "N", "its_metals_(and_how_many_O_each_has)": "Ga at 1.88 Å (3 O), Ga at 1.92 Å (3 O), Zn at 1.96 Å (3 O)", "Bader_charge_e": -1.18, "spin": 0.75, "is_the_defect's_own_atom": true}], "from_the_chosen_site_Å": 0.06, "film's_change": {"furthest_move": "O by 0.22 Å"}, "atoms_within_3.5_Å_xyz": "N 0.00 0.00 0.00; Ga 0.02 0.97 1.61; Ga 0.42 -1.87 0.04; Zn -0.15 0.83 -1.76; O 2.69 -0.39 0.07; Zn -2.56 -1.60 0.11; O -1.11 -2.84 0.12; O 1.69 1.86 1.75; O 1.81 0.64 -2.41; O 1.42 -2.33 -1.45; O 1.32 -2.33 1.69; O -2.49 -0.61 1.87; O -0.03 -0.11 3.17; O -1.25 2.23 1.90; Ga 2.56 -0.91 -1.72; O -1.70 2.07 -2.01; O -2.83 -0.71 -1.70; O -0.50 -0.21 -3.34; Ga 3.05 1.36 0.58", "formation_energy_eV": {"r²SCAN": 4.2, "HSE06": 4.33, "DD-PBE0": 4.35, "HISS": 4.41, "HSE06, relaxed": 4.32}}, {"charge": "−1", "starting_structures": "22", "it_is": "a nitride ion", "its_anions": [{"atom": "N", "its_metals_(and_how_many_O_each_has)": "Ga at 1.85 Å (3 O), Ga at 1.89 Å (3 O), Zn at 1.93 Å (3 O), Zn at 2.22 Å (4 O)", "Bader_charge_e": -1.59}], "from_the_chosen_site_Å": 0.33, "film's_change": {"furthest_move": "Zn by 0.39 Å"}, "atoms_within_3.5_Å_xyz": "N 0.00 0.00 0.00; Ga 0.27 1.03 1.51; Ga 0.77 -1.72 0.01; Zn 0.16 0.90 -1.70; Zn -1.88 -1.17 0.14; O -0.74 -2.76 0.07; O -2.15 -0.43 2.05; O -0.91 2.37 1.89; O 0.37 0.01 3.15; O 3.18 -0.30 0.06; O 1.81 -2.21 -1.45; O -2.59 -0.59 -1.79; O 1.68 -2.21 1.68; O 1.97 1.95 1.70; O 2.16 0.77 -2.37; O -1.38 2.20 -2.05; O -0.15 -0.06 -3.35; Ga 2.93 -0.78 -1.71", "its_own_atoms'_wavenumbers_cm⁻¹": [735, 642, 370], "highest_filled_Kohn–Sham_level,_where_it's_over_the_valence_edge_and_lies_at_the_defect,_from_the_conduction_edge_eV": {"r²SCAN": -0.98, "HSE06": -2.05, "DD-PBE0": -3.26, "HISS": -2.85, "HSE06, relaxed": -2.06}, "formation_energy_eV": {"r²SCAN": 3.42, "HSE06": 3.15, "DD-PBE0": 2.69, "HISS": 3.02, "HSE06, relaxed": 3.13}, "of_which_the_images'_correction_in_r²SCAN_eV": 0.14, "to_add_for_a_free_energy_eV": {"against": "1 bar of N₂ and 0.2 bar of O₂", "100 °C": -0.05}}], "between_the_charges'_forms_in_r²SCAN_Å": {"+1 and 0": 1.1, "+1 and −1": 0.8, "0 and −1": 0.4}, "levels_from_the_conduction_edge_eV": {"(+1/−1)": {"r²SCAN": -1.03, "HSE06": -1.29, "DD-PBE0": -1.83, "HISS": -1.73, "HSE06, relaxed": -1.3}, "(+1/0)": {"r²SCAN": -1.28, "HSE06": -1.4, "DD-PBE0": -2.01, "HISS": -2.07, "HSE06, relaxed": -1.41}, "(0/−1)": {"r²SCAN": -0.79, "HSE06": -1.17, "DD-PBE0": -1.66, "HISS": -1.39, "HSE06, relaxed": -1.19}}, "those_levels_over_the_valence_edge_eV": {"(+1/−1)": {"r²SCAN": 0.73, "HSE06": 1.68, "DD-PBE0": 2.4, "HISS": 2.18, "HSE06, relaxed": 1.68}, "(+1/0)": {"r²SCAN": 0.49, "HSE06": 1.56, "DD-PBE0": 2.23, "HISS": 1.84, "HSE06, relaxed": 1.57}, "(0/−1)": {"r²SCAN": 0.98, "HSE06": 1.79, "DD-PBE0": 2.57, "HISS": 2.52, "HSE06, relaxed": 1.79}}, "correlation_energy_U,_the_second_electron's_level_less_the_first's_eV": {"r²SCAN": 0.49, "HSE06": 0.23, "DD-PBE0": 0.35, "HISS": 0.68, "HSE06, relaxed": 0.22}, "stablest_of_these_charges_at_the_conduction_edge,_before_any_hop": {"r²SCAN": "−1", "HSE06": "−1", "DD-PBE0": "−1", "HISS": "−1", "HSE06, relaxed": "−1"}, "those_methods_agree_on_it": true, "formation_energy_of_this_site's_bare_vacancy,_before_any_settling_elsewhere,_by_charge_eV": {"+2": {"r²SCAN": 5.19, "HSE06": 5.63, "DD-PBE0": 6.73, "HISS": 6.6, "HSE06, relaxed": 5.64}, "0": {"r²SCAN": 4.34, "HSE06": 4.23, "DD-PBE0": 4.33, "HISS": 4.65, "HSE06, relaxed": 4.22}}, "energy_of_filling_it_from_½N₂,_with_electrons_at_the_conduction_edge_eV": {"from charge 0 to −1": {"r²SCAN": -0.92, "HSE06": -1.07, "DD-PBE0": -1.65, "HISS": -1.62, "HSE06, relaxed": -1.09}, "from charge +2 to −1": {"r²SCAN": -1.77, "HSE06": -2.48, "DD-PBE0": -4.04, "HISS": -3.58, "HSE06, relaxed": -2.51}}, "note_on_the_runs": "A run of rough relaxations has up to four, with the time of all and the steps of the longest.", "run_times": ["rough r²SCAN relaxations of a search, in our DFT code, 33 runs (162 atoms): 56 to 1,659 s each on 4 vCPUs (AMD EPYC, Intel Xeon).", "relaxations with a learned potential, and not DFT, 2 runs (162 atoms): 6 s each on one shared H100.", "r²SCAN relaxation and single point, in our DFT code, 5 runs (162 atoms): 173 to 550 s each on 8 vCPUs (AMD EPYC, Intel Xeon).", "single points in HSE06, DD-PBE0, HISS, with the search for lower states, in our DFT code, 4 runs (162 atoms): 37 to 75 s each on one H100.", "HSE06 relaxation and single point, in our DFT code, 4 runs (162 atoms): 20 to 36 s each on one H100.", "r²SCAN force constants by finite differences, in our DFT code, 3 runs (162 atoms): 199 to 583 s each on 8 vCPUs (AMD EPYC, Intel Xeon).", "the molecule N₂ in each method, with its modes, in our DFT code (2 atoms): 127 s on 8 vCPUs (AMD EPYC).", "the molecule O₂ in each method, in our DFT code (2 atoms): 79 s on one H200.", "single points in r²SCAN, HSE06, DD-PBE0, HISS, with the search for lower states, in our DFT code (162 atoms): 131 s on one H100.", "single points in HSE06, with the search for lower states, in our DFT code (162 atoms): 38 s on one H100."]}